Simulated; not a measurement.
{"formula": "ZrTi2AuC", "space_group": "P4/mmm", "property": "Mössbauer parameters", "of": {"nucleus": "197Au"}, "method": {"name": "r²SCAN", "program": "dft", "known_error": "Those of linear gold(I) were 11 to 38% too small, and those of square-planar gold(III) up to 1.9 mm/s off, most of all where the measured one is near zero."}, "notes": ["Spin–orbit coupling is left out, which can move the gradients at and beside Au. In our tests it moved some heavy elements' by next to nothing, and Bi's in Bi₂Se₃ by over half.", "The line was fitted to shifts from −1.47 to +2.45 mm/s, so one outside that range may be further off."], "structure": {"cell": {"a": 4.197, "c": 4.472}, "sites": [["Zr", "1a", 0, 0, 0], ["Ti", "2e", 0, 0.5, 0.5], ["Au", "1c", 0.5, 0.5, 0], ["C", "1b", 0, 0, 0.5]], "relaxed_in": "r²SCAN", "starting_structure": "a calculated one from the Alexandria database"}, "values": {"sites": {"Au": {"isomer_shift_mm_per_s": null, "quadrupole_splitting_mm_per_s": 0.37, "Vzz_1e21_V_per_m2": 3.47, "asymmetry": 0, "Vzz_axis": "along c"}}}, "ground_state": {"method": "r²SCAN", "program": "dft", "energy_above_hull_meV_per_atom": 51, "magnetic_order": "none"}, "notes_on_the_results": {"notes": ["The parameters are for atoms at rest. Velocities are for the γ ray of 77.3 keV. The splitting has the sign of eQVzz, for the ground level's tabulated quadrupole moment Q of +547 mb (Stone, IAEA, INDC(NDS)-0833, 2021).", "At Au the isomer shift comes out as +4.34 mm/s.", "By Löwdin's projections in the DFT code, Au's d orbitals hold 9.50 electrons, and dxy + dx²−y² − (dxz + dyz)/2 − dz² is −0.02, with z along the axis of Vzz. These counts move charge from anions to cations, so they compare only between sites with like neighbours, and to about 0.03 electron. A positive imbalance makes Vzz more positive, but uneven p orbitals, which aren't counted, often outweigh it.", "The isomer shift is against a source in Pt, from the density at the nucleus by a straight line that is fitted to the measured shifts of 12 sites. It misses those by nearly a fifth of their range, so the shift isn't given as a value."]}, "run_times": {"this_property": ["r²SCAN single point with electric field gradients (5 atoms, 4,800 k-points): 48 s on 4 vCPUs (Intel Xeon).", "r²SCAN single point with electric field gradients on a coarser k-mesh as a check (5 atoms, 2,366 k-points): 15 s on 4 vCPUs (Intel Xeon).", "r²SCAN single point (5 atoms, 1,134 k-points): 13 s on 4 vCPUs (AMD EPYC).", "Together these used 5.1 vCPU-minutes."]}}